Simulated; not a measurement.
{"formula": "RbMnBr2Cl", "space_group": "R-3m", "property": "magnetic ordering temperature, exchange couplings and magnons", "method": {"name": "r²SCAN+U+rVV10 (U = 1.7 eV on Mn) fit to collinear orders' energies, with a classical Monte Carlo", "program": "The DFT code and UppASD 6.0.2", "known_error": "On oxides and fluorides with a U it was mostly too low, and came within a quarter of the measured ordering temperature for 7 of 9 in our first test but only 1 of 11 in a second, where it gave 0.1 to 2 times the measured one, and it was far too high for a ferromagnetic iodide."}, "notes": ["The couplings are from the energies of collinear orders, with the relaxed crystal held. 13 runs were made, in cells of up to 30 atoms. The k-meshes have 12 to 25 points.", "The magnons are from linear spin-wave theory without anisotropy.", "The Curie–Weiss temperature is much rougher than an ordering temperature, and can have the wrong sign where couplings compete.", "A coupling's neighbours are the number of such pairs that an atom of its first site has, on average.", "With the same couplings, quantum spins S would have mean-field and Curie–Weiss temperatures (S + 1)/S times as large as these classical ones.", "With a U the couplings and magnons may still be too strong. Classical spins order too low, which can hide that in the temperature.", "An element's sites are numbered as they come in the structure.", "The remaining notes are on the crystal's structure and ground state.", "In our tests on five chlorides and bromides, the gap in r²SCAN with a U was up to 1.5 eV too narrow.", "r²SCAN+U+rVV10 can choose the wrong magnetic order, or give one to a crystal that really has none."], "caution": "Some of these results are doubtful; see the notes after them.", "structure": {"cell": {"a": 7.337, "c": 27.876}, "sites": [["Rb", "3a", 0, 0, 0], ["Rb", "6c", 0, 0, 0.2254], ["Mn", "3b", 0, 0, 0.5], ["Mn", "6c", 0, 0, 0.3826], ["Br", "18h", 0.1672, 0.8328, 0.558], ["Cl", "9e", 0.5, 0, 0]], "relaxed_in": "r²SCAN+U+rVV10 (U = 1.7 eV on Mn)", "starting_structure": "a calculated one, made by putting other elements into a structure from the Materials Project or the Crystallography Open Database and relaxing it with the learned potential PET-OMat"}, "values": {"neel_temperature_K": 49, "mean_field_temperature_K": 98, "curie_weiss_temperature_K": -113, "model_keeps_the_order": true, "magnon_bandwidth_meV": 11, "fastest_magnon_speed_km_per_s": 4.4, "slowest_magnon_speed_km_per_s": 2.6, "mean_spins_with_what_they_induce_μB": {"Mn1": 5.0, "Mn2": 5.0}, "chief_couplings": [{"pair": "Mn1–Mn2", "distance_Å": 3.27, "neighbours": 2, "spins": "opposed", "J_meV": -10.3}, {"pair": "Mn1–Mn2", "distance_Å": 7.36, "neighbours": 6, "spins": "parallel", "J_meV": -0.15}, {"pair": "Mn2–Mn2", "distance_Å": 5.05, "neighbours": 3, "spins": "opposed", "J_meV": -6.6}, {"pair": "Mn2–Mn2", "distance_Å": 7.34, "neighbours": 6, "spins": "parallel", "J_meV": -0.37}]}, "ground_state": {"method": "r²SCAN+U+rVV10", "program": "dft", "energy_above_hull_meV_per_atom": 7, "magnetic_order": "antiferromagnetic"}, "notes_on_the_results": {"notes": ["They are fitted to E = −Σ J e·e over pairs of unit vectors, so a positive J favours parallel spins. There are 6 couplings, out to 7.4 Å, which take in those of longer bonds. Of the couplings, 2 are too small to tell from none, and taken as none. The fit misses the energies by 0.29 meV per spin, where those energies span 27 meV per spin. So large a misfit could hide weak couplings that matter, so the results are rough.", "All of one atom's couplings add up to: Mn1 +19.8, Mn2 +27.6 meV. In such a sum each counts as positive where it favours this order. In the model, parallel spins lie 27 meV per spin above this order, with the structure held.", "In the model this order is stable against every small turn, so no spiral, canting or other order lies lower."]}, "run_times": {"this_property": ["r²SCAN+U+rVV10 single point, 10 runs (30 atoms, spin-polarised): from 10 s (16 k-points) to 21 s (15 k-points) on 16 vCPUs, summing to 2.4 min.", "r²SCAN+U+rVV10 single point, 3 runs (15 atoms, 25 k-points, spin-polarised): 18 to 25 s each on 4 vCPUs (Intel Xeon), summing to 62 s.", "UppASD, classical Heisenberg Monte Carlo temperature scan with the model's ground state and spin waves (6 spins and 34 couplings per cell, supercells of some thousands of spins): 17 s on 16 vCPUs (Intel Xeon).", "Together these used 47 vCPU-minutes."]}}